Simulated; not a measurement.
{"formula": "Cu8As2P", "space_group": "Immm", "property": "Bader charges", "method": {"name": "r²SCAN, with Bader's analysis of the density", "program": "our DFT code", "known_error": "In our tests on over 100 crystals, our DFT code's and VASP's mean charges of an element differed by 0.01 e in the median, and by about 0.3 e at most, in perchlorates, where our DFT code's match a calculation with all the electrons."}, "notes": ["Sites are numbered by element in the order of the structure's list, and are given only where an element's atoms differ by 0.05 e or more.", "A Bader charge is not an oxidation state: in a salt it's usually smaller, and in an alloy it also counts how the atoms share the space.", "Our own script averages the atoms' charges, and gives any maximum of the density on a bond between two like atoms of a non-metal or metalloid to those atoms.", "Electrons between the atoms, as in an electride, count as an atom's unless the density has a maximum there."], "values": {"mean_charges_e": {"Cu": 0.2, "As": -0.47, "P": -0.65}, "charges_of_unlike_sites_e": {"Cu1": 0.22, "Cu2": 0.16, "Cu3": 0.21}, "mean_basin_volumes_Å3": {"Cu": 11.6, "As": 18.7, "P": 15.3}}, "structure": {"cell": {"a": 3.801, "b": 6.8, "c": 11.261}, "sites": [["Cu", "4g", 0, 0.2295, 0], ["Cu", "4i", 0, 0, 0.1843], ["Cu", "8l", 0, 0.257, 0.3443], ["As", "4j", 0.5, 0, 0.3424], ["P", "2b", 0, 0.5, 0.5]], "relaxed_in": "r²SCAN", "starting_structure": "a calculated one from the Alexandria database"}, "ground_state": {"method": "r²SCAN", "program": "our DFT code", "energy_above_hull_meV_per_atom": 97, "magnetic_order": "none"}, "run_times": {"this_property": ["Our DFT code, r²SCAN single point with Bader charges (11 atoms, 675 k-points): 83 s on 16 vCPUs (Intel Xeon)."]}}